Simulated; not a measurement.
{"material": "amorphous SiO₂/largely crystalline HfO₂ with an oxide layer of 75% W and 25% Y", "family": "dipole layers between amorphous silica and largely crystalline hafnia", "design": {"dopant": "Y", "codopant": "W", "share": 75}, "added_cations_1e14_per_cm2": {"W": 5.44, "Y": 1.81}, "method": "Learned potentials made this structure. NEP89 quenched the two films, and PET-MAD relaxed them, and then, with every mass set to 25 u, melted the middle of the stack at 5000 K, held it at 3200 K for 4.5 ps, cooled it to 1400 K in 9 ps and then to 100 K, and relaxed it. r²SCAN at 500 eV (PAW, Γ point, dipole correction) then relaxed it for up to 12 steps, towards 0.12 eV/Å. Atoms tagged 0 stayed where the potentials put them, and those tagged 2 moved as one body. The undoped stacks' and crystalline oxides' values were calculated beforehand in the DFT code, with the same PAW files. A threshold shift is the vacuum step of a blank, which is the same stack with a layer of HfO₂, less this stack's.", "check_against_measurements": "This method missed its check: for six elements, differences between mean shifts were 0.32 V off, where 0.25 was allowed and predicting no change gives 0.44. That supports a large change's direction, and not its size. The other quantities are unchecked. No measured shift was compared for W. Measured with Y alone, in other stacks: −0.14 V for 0.1 nm of its oxide, and −0.22 V for 0.7 nm (Zheng et al., IEEE Transactions on Electron Devices, 2022).", "limits": "There is no silicon channel, gate metal or fixed charge, and the layer was put at the interface by hand. The potentials have no explicit long-range electrostatics. PET-MAD's energies favour large dipoles more than r²SCAN's do, so it probably exaggerates differences between layers. The slab's free faces can set its gap. The melt's height is fixed by an assumed volume for each oxide, which the added thickness mostly repeats.", "note": "This is one small glass. Its step scatters from glass to glass by 0.6 to 1.2 V, depending on the layer, so only the mean of many is a prediction. A state's shares are as the DFT code divides it among the atoms, and another division would give other shares.", "zero_of_the_shifts": "The blank only adds HfO₂ to HfO₂, which should shift nothing, yet its vacuum step lies 0.26 ± 0.05 V from that of the stack with no layer, for an unknown cause. So the zero of these shifts is unsure by about that much, and those from the blank were mostly more negative than the measured ones. This layer's mean shift is negative from the blank and positive from the stack with no layer, so the calculation doesn't show which way it moves a threshold.", "threshold_shift_of_all_cells_V": {"mean": -0.235, "standard_error": 0.076, "cells": 127, "mean_from_the_stack_with_no_layer": 0.027}, "r2SCAN": {"vacuum_step_hafnia_less_silica_eV": -1.117, "slab_gap_eV": 2.72, "highest_filled_state_shares": {"O": 0.95, "Si": 0.0, "Hf": 0.04, "W": 0.01, "Y": 0.0}, "lowest_empty_state_shares": {"O": 0.38, "Si": 0.0, "Hf": 0.04, "W": 0.57, "Y": 0.01}, "threshold_shift_V": -0.508, "largest_force_left_eV_per_angstrom": 0.283, "dopants": {"W": {"effective_coordination_number": 4.71, "oxygen_bond_angstrom": 1.847, "share_of_its_oxygens_on_Si": 0.25, "share_of_its_oxygens_on_Hf": 0.46}, "Y": {"effective_coordination_number": 4.99, "oxygen_bond_angstrom": 2.224, "share_of_its_oxygens_on_Si": 0.45, "share_of_its_oxygens_on_Hf": 0.27}}, "Si_O_Si_bridges": 43, "oxygens_on_one_Si": 10, "O_O_bonds": 0}, "structure_from_the_learned_potentials": {"cell_angstrom": [10.5, 10.5, 31.0], "elements": "O Si O O O O O O O O O O O Si Si Si O O Si Si O O O O Si Si O Si Si O Si O Si O O O O Si O Si Si O O O Si O O O O O Si O O O O O O O Si O Si O Si O O Si Si Si Si O O O O Hf O O O Hf O O O Hf O O Hf O O Hf Hf O O Hf O O O O Hf O O O O Hf Hf O Hf O Hf Hf O Hf O O O Hf O O Hf O O Hf O O O Hf Hf O Hf O O O O Hf Hf O O Hf O O O O O Hf O O O W Y O O O O O O O O O W O W W O O O W O O Y O O W O O O", "tags": "10011000111011110011001000001110011011000111110101101001111000011100110012112122211122112221111112212122222121121222112122112111221221122111222111111111111111111111111111111", "positions_angstrom": [[8.355, 9.68, 13.7], [8.002, 7.991, 6.367], [7.133, 3.147, 7.738], [7.776, 6.762, 9.91], [1.437, 6.006, 13.552], [8.863, 3.274, 5.83], [6.727, 7.056, 5.981], [1.797, 2.548, 8.817], [9.747, 7.514, 13.471], [4.079, 6.182, 13.552], [9.806, 5.215, 14.821], [3.029, 1.208, 6.903], [0.199, 9.663, 12.264], [6.875, 10.258, 14.041], [9.762, 3.57, 12.132], [10.272, 3.667, 15.028], [7.755, 9.486, 5.706], [6.931, 1.698, 5.482], [2.817, 5.577, 12.836], [4.388, 10.229, 12.527], [6.109, 5.636, 8.114], [7.339, 0.576, 7.842], [0.05, 3.18, 10.776], [2.779, 5.827, 8.719], [5.842, 5.8, 6.526], [6.678, 1.872, 8.609], [9.803, 2.257, 8.286], [6.895, 0.259, 6.283], [3.378, 9.377, 9.849], [4.148, 1.226, 13.237], [10.313, 6.03, 13.5], [10.271, 7.116, 8.498], [10.006, 3.238, 6.968], [3.538, 9.166, 13.31], [3.488, 5.09, 16.876], [5.298, 10.439, 6.285], [7.208, 4.361, 10.234], [7.017, 3.071, 11.149], [10.113, 4.796, 7.414], [2.876, 5.554, 7.119], [8.895, 7.682, 9.157], [7.084, 1.812, 10.152], [8.237, 3.008, 12.179], [3.969, 10.392, 10.97], [9.858, 9.129, 13.555], [10.392, 3.009, 13.533], [8.03, 8.326, 7.952], [2.641, 5.798, 11.256], [1.516, 6.285, 6.534], [6.902, 1.282, 14.462], [0.29, 9.701, 10.634], [4.183, 9.732, 8.451], [6.073, 9.332, 15.213], [0.881, 2.665, 6.318], [4.234, 6.1, 6.396], [9.525, 8.791, 10.167], [5.851, 3.796, 14.299], [3.838, 7.874, 10.114], [3.595, 6.297, 10.057], [3.01, 3.944, 6.926], [10.464, 6.344, 7.075], [6.355, 4.455, 5.711], [4.367, 0.51, 7.489], [9.793, 5.196, 12.205], [0.123, 0.725, 10.154], [6.558, 5.706, 9.652], [2.219, 2.569, 7.237], [7.271, 3.165, 6.126], [0.351, 2.178, 9.53], [5.108, 5.772, 10.378], [9.401, 7.14, 6.068], [5.075, 1.674, 8.391], [5.634, 8.981, 20.408], [9.196, 10.106, 25.091], [7.504, 9.98, 21.592], [5.325, 7.582, 16.788], [5.695, 8.642, 23.697], [9.151, 5.744, 21.382], [2.196, 0.865, 23.511], [2.196, 3.391, 23.699], [7.446, 0.899, 25.466], [7.653, 8.381, 20.113], [4.424, 6.856, 19.511], [9.232, 9.629, 19.872], [7.445, 7.524, 23.987], [3.944, 6.15, 25.458], [3.84, 2.772, 15.374], [3.892, 3.154, 20.231], [2.196, 10.108, 25.092], [3.947, 8.958, 25.518], [9.194, 0.86, 23.508], [5.697, 0.399, 21.457], [7.629, 2.025, 21.714], [7.254, 4.735, 21.514], [2.179, 1.937, 20.034], [7.438, 7.234, 21.83], [7.262, 3.241, 20.12], [3.946, 0.9, 25.462], [2.196, 8.64, 23.7], [6.833, 6.629, 19.326], [5.696, 6.116, 23.506], [2.214, 5.857, 21.396], [3.946, 2.275, 23.991], [9.196, 3.386, 23.702], [5.696, 4.859, 25.087], [7.443, 3.71, 25.517], [3.944, 7.526, 23.989], [0.576, 3.285, 20.246], [7.445, 8.958, 25.514], [5.552, 5.907, 17.952], [3.92, 1.949, 21.903], [0.447, 3.707, 25.517], [4.031, 4.757, 21.606], [5.697, 10.109, 25.091], [9.197, 8.637, 23.699], [0.443, 6.148, 25.467], [9.241, 0.546, 21.396], [3.918, 7.364, 21.818], [9.199, 6.109, 23.506], [2.16, 0.588, 21.451], [2.19, 6.114, 23.508], [3.946, 3.709, 25.517], [9.158, 4.128, 19.982], [0.417, 8.482, 20.153], [0.445, 7.52, 23.992], [6.425, 4.622, 16.869], [5.657, 5.984, 21.192], [2.236, 4.445, 19.881], [0.446, 8.957, 25.518], [7.445, 6.151, 25.458], [3.864, 9.916, 21.596], [2.195, 4.858, 25.09], [7.444, 2.272, 23.992], [0.473, 7.259, 21.877], [0.466, 4.759, 21.658], [0.446, 2.272, 23.991], [5.696, 3.392, 23.696], [2.14, 7.299, 19.961], [9.756, 1.607, 19.636], [0.465, 9.944, 21.644], [5.698, 0.866, 23.51], [9.196, 4.857, 25.091], [0.444, 0.897, 25.462], [1.984, 0.586, 16.725], [7.842, 2.421, 18.161], [9.633, 2.011, 17.809], [4.217, 7.841, 14.808], [0.395, 2.013, 21.884], [2.492, 8.464, 15.998], [5.675, 0.763, 16.95], [3.588, 2.733, 18.103], [7.153, 9.273, 18.157], [9.358, 7.101, 19.922], [5.991, 9.992, 12.684], [3.083, 3.914, 12.982], [1.744, 9.321, 9.974], [3.75, 8.509, 20.148], [0.166, 9.525, 14.907], [4.584, 2.986, 13.425], [2.849, 3.469, 16.685], [9.836, 0.467, 17.06], [5.646, 1.81, 20.024], [9.212, 2.932, 16.026], [1.182, 9.569, 16.486], [5.528, 3.051, 11.831], [2.254, 9.652, 19.875], [6.775, 2.658, 16.137], [0.628, 3.039, 18.017], [0.595, 8.766, 17.973], [5.707, 9.51, 17.216], [4.29, 9.345, 18.373], [1.265, 3.642, 15.66], [5.541, 4.383, 19.586]]}, "structure_after_r2SCAN": {"cell_angstrom": [10.5, 10.5, 31.0], "elements": "O Si O O O O O O O O O O O Si Si Si O O Si Si O O O O Si Si O Si Si O Si O Si O O O O Si O Si Si O O O Si O O O O O Si O O O O O O O Si O Si O Si O O Si Si Si Si O O O O Hf O O O Hf O O O Hf O O Hf O O Hf Hf O O Hf O O O O Hf O O O O Hf Hf O Hf O Hf Hf O Hf O O O Hf O O Hf O O Hf O O O Hf Hf O Hf O O O O Hf Hf O O Hf O O O O O Hf O O O W Y O O O O O O O O O W O W W O O O W O O Y O O W O O O", "tags": "10011000111011110011001000001110011011000111110101101001111000011100110012112122211122112221111112212122222121121222112122112111221221122111222111111111111111111111111111111", "positions_angstrom": [[8.561, 9.85, 13.787], [8.002, 7.991, 6.367], [7.133, 3.147, 7.738], [7.793, 6.774, 9.92], [1.702, 6.0, 13.582], [8.863, 3.274, 5.83], [6.727, 7.056, 5.981], [1.797, 2.548, 8.817], [9.993, 7.568, 13.68], [4.34, 6.213, 13.471], [10.15, 5.171, 14.873], [3.029, 1.208, 6.903], [0.282, 9.644, 12.258], [7.012, 10.356, 13.949], [9.892, 3.691, 12.082], [10.595, 3.601, 14.934], [7.755, 9.486, 5.706], [6.931, 1.698, 5.482], [3.078, 5.483, 12.881], [4.541, 10.197, 12.499], [6.109, 5.636, 8.114], [7.339, 0.576, 7.842], [0.11, 3.331, 10.685], [2.779, 5.827, 8.719], [5.842, 5.8, 6.526], [6.678, 1.872, 8.609], [9.803, 2.257, 8.286], [6.895, 0.259, 6.283], [3.37, 9.379, 9.848], [4.256, 1.164, 13.178], [10.579, 6.075, 13.579], [10.271, 7.116, 8.498], [10.006, 3.238, 6.968], [3.796, 9.07, 13.302], [3.488, 4.948, 16.602], [5.298, 10.439, 6.285], [7.215, 4.372, 10.193], [7.123, 3.092, 11.136], [10.113, 4.796, 7.414], [2.876, 5.554, 7.119], [8.895, 7.682, 9.157], [7.156, 1.83, 10.133], [8.379, 3.118, 12.124], [4.056, 10.324, 10.96], [10.047, 9.199, 13.636], [10.559, 3.023, 13.411], [8.03, 8.326, 7.952], [2.777, 5.598, 11.294], [1.516, 6.285, 6.534], [6.8, 1.418, 14.284], [0.289, 9.76, 10.628], [4.183, 9.732, 8.451], [6.306, 9.422, 15.163], [0.881, 2.665, 6.318], [4.234, 6.1, 6.396], [9.544, 8.824, 10.14], [6.099, 3.88, 14.374], [3.678, 7.848, 10.143], [3.592, 6.26, 10.074], [3.01, 3.944, 6.926], [10.464, 6.344, 7.075], [6.355, 4.455, 5.711], [4.367, 0.51, 7.489], [9.974, 5.31, 12.269], [0.072, 0.813, 10.25], [6.572, 5.725, 9.645], [2.219, 2.569, 7.237], [7.271, 3.165, 6.126], [0.35, 2.218, 9.532], [5.145, 5.862, 10.37], [9.401, 7.14, 6.068], [5.075, 1.674, 8.391], [6.148, 9.153, 20.362], [9.707, 10.244, 25.089], [8.011, 10.116, 21.592], [5.741, 7.602, 16.758], [6.207, 8.781, 23.696], [9.643, 5.891, 21.377], [2.707, 1.004, 23.509], [2.708, 3.529, 23.698], [7.958, 1.038, 25.465], [8.165, 8.536, 20.094], [4.968, 6.981, 19.525], [9.734, 9.788, 19.862], [7.956, 7.662, 23.986], [4.456, 6.288, 25.457], [4.218, 2.535, 15.453], [4.379, 3.291, 20.206], [2.708, 10.246, 25.09], [4.458, 9.096, 25.517], [9.705, 0.998, 23.506], [6.212, 0.554, 21.458], [8.121, 2.155, 21.718], [7.761, 4.862, 21.543], [2.647, 2.08, 20.049], [7.938, 7.382, 21.821], [7.758, 3.385, 20.138], [4.458, 1.038, 25.461], [2.708, 8.779, 23.698], [7.439, 6.7, 19.357], [6.208, 6.255, 23.504], [2.714, 6.004, 21.394], [4.457, 2.413, 23.99], [9.707, 3.524, 23.701], [6.208, 4.998, 25.086], [7.954, 3.848, 25.516], [4.456, 7.665, 23.987], [1.06, 3.437, 20.247], [7.956, 9.096, 25.512], [6.149, 6.055, 18.037], [4.43, 2.074, 21.888], [0.959, 3.845, 25.516], [4.522, 4.891, 21.612], [6.208, 10.247, 25.089], [9.709, 8.775, 23.698], [0.955, 6.286, 25.466], [9.745, 0.688, 21.399], [4.439, 7.509, 21.817], [9.711, 6.248, 23.505], [2.67, 0.731, 21.457], [2.702, 6.253, 23.507], [4.458, 3.848, 25.515], [9.65, 4.297, 19.969], [0.929, 8.632, 20.15], [0.957, 7.659, 23.991], [6.824, 4.68, 16.913], [6.156, 6.103, 21.238], [2.718, 4.594, 19.89], [0.958, 9.095, 25.517], [7.957, 6.289, 25.457], [4.379, 10.039, 21.598], [2.707, 4.997, 25.089], [7.956, 2.411, 23.991], [1.004, 7.403, 21.866], [0.956, 4.902, 21.658], [0.958, 2.41, 23.99], [6.207, 3.53, 23.695], [2.673, 7.454, 19.944], [10.21, 1.782, 19.638], [0.972, 10.088, 21.635], [6.21, 1.004, 23.508], [9.708, 4.996, 25.089], [0.955, 1.036, 25.461], [2.287, 0.817, 16.723], [8.286, 2.59, 18.17], [10.038, 2.134, 17.8], [4.512, 7.795, 14.804], [0.887, 2.157, 21.88], [2.872, 8.704, 15.989], [6.285, 0.798, 16.988], [4.036, 2.862, 18.139], [7.627, 9.193, 18.062], [9.883, 7.263, 19.936], [6.176, 9.983, 12.603], [3.408, 3.86, 13.166], [1.736, 9.464, 9.92], [4.268, 8.662, 20.141], [0.435, 9.667, 14.932], [4.891, 2.867, 13.594], [3.078, 3.272, 16.677], [10.146, 0.539, 17.148], [6.154, 1.953, 20.02], [9.539, 2.889, 15.968], [1.533, 9.758, 16.471], [5.72, 3.021, 11.928], [2.778, 9.808, 19.864], [7.12, 2.772, 16.108], [1.1, 3.137, 17.94], [1.042, 8.932, 17.97], [6.164, 9.54, 17.164], [4.76, 9.432, 18.338], [1.589, 3.352, 15.462], [6.046, 4.526, 19.616]]}, "run_times": ["melt and quench of 2 cells with the learned potential PET-MAD, 64 runs (173 atoms): 2,105 to 6,368 s each on 4 vCPUs (AMD EPYC, Intel Xeon).", "r²SCAN relaxation, 128 runs (173 atoms): 142 to 796 s each on 16 vCPUs (AMD EPYC, Intel Xeon).", "HSE06 single point, 4 runs (173 atoms): 520 to 941 s each on 16 vCPUs (AMD EPYC, Intel Xeon)."]}